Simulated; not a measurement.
{"formula": "C", "space_group": "Fd-3m", "property": "relaxed structure and ground state", "method": {"name": "PBE+D3", "program": "dft", "in_general": "The crystal is relaxed with density functional theory in a plane-wave PAW code, using PBE+D3, with spin. That is PBE, a GGA functional, with the D3(BJ) correction for dispersion forces. DFT starts from a learned potential's guess (PET-MAD or PET-OMat) where that lies near the starting structure, and from the starting structure too where the guess goes far. A few collinear magnetic orders are tried wherever a moment survives, and the relaxation keeps the starting symmetry unless such an order lowers it. All this is at 0 K, for perfectly ordered crystals, without zero-point energy, spin–orbit coupling or a Hubbard U."}, "structure": {"origin_choice": 2, "cell": {"a": 3.557}, "sites": [["C", "8a", 0.125, 0.125, 0.125]], "relaxed_in": "PBE+D3", "starting_structure": "a measured one from the Crystallography Open Database", "before_relaxation": {"space_group": "Fd-3m", "origin_choice": 2, "cell": {"a": 3.567}, "sites": [["C", "8a", 0.125, 0.125, 0.125]]}}, "values": {"volume_Å3_per_atom": 5.63, "density_g_per_cm3": 3.55, "formation_energy_eV_per_atom": 0.085, "band_gap_eV": 4.16, "least_direct_gap_eV": 5.62, "magnetic_order": "none"}, "measured": ["Measured at 293 K: a = 3.567 Å (Houben et al., Journal of Applied Crystallography, 2023; COD 2300702). The relaxed volume is 0.8% smaller."], "notes_on_the_results": {"notes": ["Relaxed C: space group Fd-3m, 2 atoms in the primitive cell, 5.63 Å³ per atom, 3.55 g/cm³", "Neighbours: C has 4 C at 1.54 Å.", "Formation energy: 0.085 eV per atom, from graphite (space group P6_3/mmc).", "Magnetism: no moments survive from a start with parallel spins.", "Band gap (PBE+D3): 4.16 eV, indirect, from Γ to a point near k = (0.73, 0, 0). The least direct gap is 5.62 eV, at Γ. Here k is in the reciprocal axes of the conventional cell."]}, "run_times": {"this_calculation": ["PBE+D3 single point, 2 runs (2 atoms): 1 s (9×9×9 k-mesh, spin-polarised) and 1 s (15×15×15 k-mesh) on 4 vCPUs (Intel Xeon).", "PBE+D3 relaxation (2 atoms, 9×9×9 k-mesh, 4 steps): 2 s on 4 vCPUs (Intel Xeon).", "PBE+D3 single point with band energies, 2 runs (2 atoms, 9×9×9 k-mesh): 1 s (bands at 146 k-points) and 1 s (bands at 8 k-points) on 4 vCPUs (Intel Xeon).", "s-dftd3, D3 dispersion energies at several volumes (2 atoms): 1 s on 4 vCPUs (AMD EPYC).", "Together these used 28 vCPU-seconds."]}}